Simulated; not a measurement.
{"formula": "TlGdZnS3", "space_group": "Cmcm", "property": "band gap", "method": {"name": "HSE06, without phonons or spin–orbit coupling, but for the values that name the coupling", "program": "dft", "known_error": "In our tests on 150 semiconductors to which it gave 1 to 4 eV, HSE06 missed the measured gap by 0.3 eV on average, and was up to about 1 eV too narrow in ionic ones."}, "notes": ["Whether the gap is direct is judged in the zone of the magnetic cell, which is twice as large as the crystal's primitive cell and folds its bands.", "That is with the moments along c, and is only an estimate, since a magnet's band edges may be other states in the two methods.", "The remaining notes are on the crystal's structure and ground state.", "r²SCAN+rVV10 can choose the wrong magnetic order, or give one to a crystal that really has none."], "values": {"band_gap_eV": 3.16, "gap_type": "direct", "least_direct_gap_eV": 3.16, "band_gap_with_spin_orbit_eV": 3.06}, "structure": {"cell": {"a": 3.979, "b": 13.916, "c": 10.596}, "sites": [["Tl", "4c", 0, 0.2548, 0.25], ["Gd", "4a", 0, 0, 0], ["Zn", "4c", 0, 0.5404, 0.25], ["S", "4c", 0, 0.9403, 0.25], ["S", "8f", 0, 0.3722, 0.5658]], "relaxed_in": "r²SCAN+rVV10", "starting_structure": "a calculated one from the Open Quantum Materials Database"}, "ground_state": {"method": "r²SCAN+rVV10", "program": "dft", "energy_above_hull_meV_per_atom": 51, "band_gap_eV": 2.56, "band_gap_with_spin_orbit_eV": 2.46, "magnetic_order": "antiferromagnetic"}, "notes_on_the_results": {"notes": ["The gap with spin–orbit coupling is HSE06's, less the 0.10 eV that the coupling takes from the gap in r²SCAN+rVV10 on this structure."]}, "run_times": {"this_property": ["HSE06 single point with band energies (24 atoms, 12 k-points, bands at 10 k-points, spin-polarised): 96 s on 16 vCPUs (Intel Xeon)."]}}